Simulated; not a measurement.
{"formula": "K2Hg2PtCl8", "space_group": "C2/m", "property": "electric field gradients and quadrupole couplings", "method": {"name": "r²SCAN+rVV10", "program": "dft", "known_error": "These runs use's own PAW data, which differ from the ground state's."}, "notes": ["The gradients are for atoms at rest. Vzz is the tensor's principal value of largest size. A coupling is the size of eQVzz/h, for the isotope's tabulated quadrupole moment Q (Stone, IAEA, INDC(NDS)-0833, 2021). A site's number counts its element's sites in the structure's order.", "Spin–orbit coupling is left out, which can move the gradients at and beside Hg and Pt. In our tests it moved some heavy elements' by next to nothing, and Bi's in Bi₂Se₃ by over half.", "We haven't compared a gradient at Hg with measurement, so the known error doesn't cover it.", "The remaining notes are on the crystal's structure and ground state.", "In our tests on compounds of Rh, Ir, Pd, Pt or Au with oxygen or a halogen, the gap in r²SCAN+rVV10 was typically 30 to 50% narrower than HSE06's, which may itself be too wide.", "With spin–orbit coupling a gap in r²SCAN+rVV10 is usually too narrow, so it needn't be nearer the real one than the gap without."], "caution": "The crystal's structure or ground state is in some doubt; see the notes after the results.", "values": {"sites": {"K": {"Vzz_1e21_V_per_m2": -0.91, "asymmetry": 0.24, "isotope": "39K", "quadrupole_coupling_size_MHz": 1.32, "highest_NQR_line_MHz": 0.667}, "Hg": {"Vzz_1e21_V_per_m2": -49.8, "asymmetry": 0.34, "Vzz_axis": "towards a neighbouring Cl", "isotope": "201Hg", "quadrupole_coupling_size_MHz": 466, "highest_NQR_line_MHz": 238}, "Pt": {"Vzz_1e21_V_per_m2": null}, "Cl1": {"Vzz_1e21_V_per_m2": 20.2, "asymmetry": 0.09, "isotope": "35Cl", "quadrupole_coupling_size_MHz": 39.9, "highest_NQR_line_MHz": 20.0}, "Cl2": {"Vzz_1e21_V_per_m2": 20.7, "asymmetry": 0.12, "isotope": "35Cl", "quadrupole_coupling_size_MHz": 41.0, "highest_NQR_line_MHz": 20.5}, "Cl3": {"Vzz_1e21_V_per_m2": 17.7, "asymmetry": 0.25, "isotope": "35Cl", "quadrupole_coupling_size_MHz": 35.0, "highest_NQR_line_MHz": 17.7}}}, "structure": {"cell": {"a": 11.159, "b": 6.585, "c": 9.638, "beta": 108.18}, "sites": [["K", "4i", 0.3967, 0, 0.1678], ["Hg", "4i", 0.1334, 0, 0.4032], ["Pt", "2a", 0, 0, 0], ["Cl", "4i", 0.0878, 0, 0.6911], ["Cl", "4i", 0.3539, 0, 0.5003], ["Cl", "8j", 0.1359, 0.244, 0.1331]], "relaxed_in": "r²SCAN+rVV10", "starting_structure": "a calculated one, made by putting other elements into a structure from the Materials Project or the Crystallography Open Database and relaxing it with the learned potential PET-OMat"}, "ground_state": {"method": "r²SCAN+rVV10", "program": "dft", "energy_above_hull_meV_per_atom": 12, "magnetic_order": "none"}, "notes_on_the_results": {"notes": ["In 10²¹ V/m², Vzz comes out as −14.5 (asymmetry 0.03) at Pt. That isn't given as a value, since it's what is left of large parts that cancel, on which our codes have disagreed.", "The remaining notes are on the crystal's structure and ground state.", "The crystal's strongest bonds, judged by their lengths, formed layers before its relaxation, and now form a three-dimensional network."]}, "run_times": {"this_property": ["r²SCAN+rVV10 single point with electric field gradients (13 atoms, 120 k-points): 27 s on 4 vCPUs (Intel Xeon)."]}}